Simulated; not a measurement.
{"formula": "Y2(CO3)3", "space_group": "I2_13", "property": "band gap under pressure", "method": {"name": "r²SCAN, from cells of slightly less and more volume with the shape and atoms relaxed, at 0 K", "program": "dft", "known_error": "In our tests of r²SCAN on nine mostly stiff crystals without moments, the gap's dE/d ln V was on average 1.0 eV from the measured one and its dE/dP 7 meV per GPa, though a soft crystal's error per GPa can be many times that."}, "notes": ["The remaining notes are on the crystal's structure and ground state.", "The gap in r²SCAN is typically 20 to 30% too narrow, by our tests."], "caution": "Some of these results are doubtful; see the notes after them.", "structure": {"cell": {"a": 9.12}, "sites": [["Y", "8a", 0.0281, 0.0281, 0.0281], ["C", "12b", 0.3371, 0, 0.25], ["O", "12b", 0.4778, 0, 0.25], ["O", "24c", 0.0032, 0.3723, 0.2694]], "relaxed_in": "r²SCAN", "starting_structure": "a guess, made by putting other elements into another crystal's structure, and relaxing or resizing it with learned potentials"}, "values": {"gap_slope_with_pressure_meV_per_GPa": null, "gap_slope_with_log_volume_eV": null, "least_direct_gap_slope_with_log_volume_eV": null, "hydrostatic_bulk_modulus_GPa": 69.3}, "ground_state": {"method": "r²SCAN", "program": "dft", "energy_above_hull_meV_per_atom": 0, "band_gap_eV": 6.45, "magnetic_order": "none"}, "notes_on_the_results": {"notes": ["With 2% less and more volume (steps of 0.02 in ln V), and the shape and atoms relaxed, the pressure changes by +1.42 and −1.36 GPa, which is a bulk modulus of 69.3 GPa.", "The r²SCAN gap changes by +37 meV when squeezed and by −47 meV when stretched. Those make no single slope. The squeezed side alone gives a dE/d ln V of −1.86 eV and the stretched side −2.34, and neither counts as a result.", "The least direct gap changes by +30 meV when squeezed and by −46 meV when stretched. Those make no single slope. The squeezed side alone gives a dE/d ln V of −1.48 eV and the stretched side −2.30, and neither counts as a result."]}, "run_times": {"this_property": ["r²SCAN relaxation in a fixed cell, 3 runs (28 atoms, 5×5×5 k-mesh): from 11 s (2 steps) to 17 s (5 steps) on 16 vCPUs (AMD EPYC), summing to 43 s.", "r²SCAN single point with band energies, 3 runs (28 atoms, 3×3×3 k-mesh, bands at 12 k-points): 16 to 18 s each on 4 vCPUs (AMD EPYC), summing to 51 s.", "Together these used 15 vCPU-minutes."]}}